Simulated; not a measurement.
{"formula": "In3UBr2Cl6", "space_group": "C2/m", "property": "magnetic ground state among collinear orders", "method": {"name": "r²SCAN+U (U = 1 eV on uranium)", "program": "dft", "known_error": "On oxides and halides of Ce and uranium we have tested it on only two measured magnets, which are too few to give its error."}, "notes": ["The moments are spins alone, and a site's is that within a sphere whose radius is about 0.4 of its atom's shortest bond.", "The values with spin–orbit coupling rest on a further run, with no atom moved and the spins started along c. All the others leave it out. A small change in an actinide's spin doesn't show that the coupling matters little.", "The moments on uranium are the spins alone, without the orbital moment, which opposes the spin and is usually as large or larger. The real moments on uranium, and their order, may be quite different, or they may vanish.", "The ground state's two gaps alone don't show whether spin–orbit coupling has inverted the bands.", "In our tests on UO₂, CeO₂ and CeF₃, the gap in r²SCAN+U was about 1 to 3 eV too narrow (against the measured gaps in Chen and Kaltsoyannis, J. Phys. Chem. C 126, 11426, 2022; Lukens et al., Chemical Science, 2023; and Itoh et al., Journal of Luminescence, 2009).", "With spin–orbit coupling a gap in r²SCAN+U is usually too narrow, unless the bands are inverted, so it needn't be nearer the real one than the gap without."], "caution": "Some of these results are doubtful; see the notes after them.", "structure": {"cell": {"a": 16.166, "b": 7.864, "c": 6.123, "beta": 94.29}, "sites": [["In", "2a", 0, 0, 0], ["In", "4f", 0.25, 0.25, 0.5], ["U", "2d", 0, 0.5, 0.5], ["Br", "4i", 0.1359, 0, 0.8009], ["Cl", "4i", 0.3537, 0, 0.2508], ["Cl", "8j", 0.0681, 0.2438, 0.2513]], "relaxed_in": "r²SCAN+U (U = 1 eV on uranium)", "starting_structure": "a calculated one from the Alexandria database"}, "values": {"magnetic_order": "antiferromagnetic", "kind_of_order_is_decided_in_this_method": false, "net_moment_μB_per_formula_unit": 0.0, "site_moments_μB": {"U": [2.66, -2.66]}, "with_spin_orbit": {"sizes_of_spin_moments_μB": {"U": 2.54}}, "without_it_on_the_same_k_points": {"sizes_of_spin_moments_μB": {"U": 2.66}}, "list_of_orders": [{"order": "the ground state's order (spins opposed in all of the U–U pairs at 6.12 Å, none at 7.86 Å and all at 8.99 Å)", "energy_meV_per_magnetic_atom": -1.2}, {"order": "spins opposed in all of the U–U pairs at 6.12 Å, none at 7.86 Å and none at 8.99 Å", "energy_meV_per_magnetic_atom": -1.1}, {"order": "spins opposed in all of the U–U pairs at 6.12 Å, all at 7.86 Å and half at 8.99 Å", "energy_meV_per_magnetic_atom": -1.1}, {"order": "spins opposed in none of the U–U pairs at 6.12 Å, all at 7.86 Å and half at 8.99 Å", "energy_meV_per_magnetic_atom": -0.4}, {"order": "parallel spins", "energy_meV_per_magnetic_atom": 0}]}, "ground_state": {"method": "r²SCAN+U", "program": "dft", "energy_above_hull_meV_per_atom": 96}, "notes_on_the_results": {"notes": ["By their coarse meshes of k-points, the list's energies can be several meV off.", "The crystal's relaxation moved far from the starting structure.", "The magnetic order is undecided, since the lowest states are too close to rank with confidence. One of them has a net moment of 3.0 μB per formula unit, and the values are for another. Spins are opposed in all of the U–U pairs at 6.12 Å and in none at 7.86 Å. With its spins parallel, the net moment is 3.00 μB per formula unit, which counts the spin outside the spheres too.", "This is the lowest state found from 11 collinear starts. The list's distances and energies, per U, are from rougher runs with fewer k-points, on the structure relaxed from parallel spins. With the full k-points, and relaxed only where that promised a gain, this state lies 0.6 meV per U below parallel spins. Relaxing this order promised next to no gain, so its structure is the one to which the parallel start relaxed. In the rougher runs, an opposed order at −1.1 meV per U has a gap in r²SCAN+U that is 0.07 eV wider than parallel spins'. The list leaves out further states, from −0.3 up.", "The electrons with a U may settle in several states, and this is the lowest that a search found in this cell."]}}